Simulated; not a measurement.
{"formula": "Sr2RhIrN2", "space_group": "Pmmm", "property": "optical response and colour of a metal", "method": {"name": "r²SCAN", "program": "dft", "known_error": "In our tests on 21 metals, its reflectance near 633 nm missed the measured one by 4 percentage points in the median, but by 19 to 28 in copper, TiN and AuAl₂, and in an earlier test by 38 in VN."}, "notes": ["The spectrum is that of independent particles, without local fields or spin–orbit coupling. The free electrons' damping isn't calculated, but taken as 0.1 eV. The transitions between bands are smeared by 0.1 eV, and their lifetimes, which would smooth peaks and dips, are left out.", "The lowest plasmon is taken as the first energy at which ε₁ rises through zero with an ε₂ under 2, or under 5 if that zero is sharp. The strongest peak of energy loss can lie far higher. Over 8 eV ε₁ often grazes zero, so the plasmon can be many eV wide, and another zero could have counted. Its energy hasn't been tested against measurement."], "values": {"unscreened_plasma_energy_of_free_electrons_eV": 5.37, "least_unscreened_plasma_energy_over_polarisations_eV": 1.56, "polarisation_of_plasmon_and_onset": "along a", "lowest_plasmon_eV": 12.73, "interband_onset_eV": null, "reflectance_percent": {"450 nm": 41, "550 nm": 41, "633 nm": 52, "650 nm": 55}, "permittivity_at_633_nm": {"ε1": -2.1, "ε2": 4.2}, "dip_in_reflectance": {"wavelength_nm": 480, "reflectance_percent": 37}, "interband_ε2": {"0.5 eV": 22, "0.75 eV": 16, "1 eV": 9.0, "1.25 eV": 6.9, "1.5 eV": 6.9, "2 eV": 4.0, "3 eV": 9.3, "5 eV": 3.2}, "plasmonic_quality_−ε1/ε2_at_633_nm": 0.49, "colour_CIELAB": {"L*": 71, "a*": 8, "b*": 1, "C*": 8}, "sunlight_absorbed_by_an_opaque_piece_percent": 43, "daylight_through_a_10_nm_film_percent": 52, "width_of_hyperbolic_range_eV": 0.47, "absorption_of_a_small_sphere_in_water_um2_per_um3": {"400 to 700 nm": 27, "700 to 1350 nm": 5.9}, "mean_interband_ε2_from_800_to_2500_nm": 11}, "structure": {"cell": {"a": 3.737, "b": 3.777, "c": 7.871}, "sites": [["Sr", "2q", 0, 0, 0.2485], ["Rh", "1f", 0.5, 0.5, 0], ["Ir", "1h", 0.5, 0.5, 0.5], ["N", "1b", 0.5, 0, 0], ["N", "1g", 0, 0.5, 0.5]], "relaxed_in": "r²SCAN", "starting_structure": "a calculated one from the Open Quantum Materials Database"}, "ground_state": {"method": "r²SCAN", "program": "dft", "energy_above_hull_meV_per_atom": 0, "magnetic_order": "none"}, "notes_on_the_results": {"notes": ["A reflectance is a flat surface's at normal incidence, and the colour is that of its mirror reflection in daylight. They and ε are means over polarisations. The film is free-standing, and the sunlight is AM1.5G. The sphere is far smaller than the wavelength, and a value for a range is a mean over photon energy. The dip is the lowest clear local minimum from 390 to 750 nm, and its place is only rough.", "The crystal is so anisotropic that the film is calculated from the whole tensor of ε, and not from its mean. The film's value is the daylight that passes through flat grains which are much wider than the wavelength, averaged over all their orientations, for unpolarised light that falls face on. A single crystal 10 nm thick would pass 44 to 61%, depending on its orientation. A film whose grains are far smaller than its thickness would pass 53%, by Bruggeman's effective medium. We haven't tested either model of the grains against a measured film, and grains of a size between them can give a value outside both.", "The free electrons' plasma energy is 5.37 eV (6.8 along a, 6.2 along b and 1.6 along c). The plasmon is given for light polarised along a, where the crystal conducts best. That polarisation's ε₁ first rises through zero at 4.28 eV, but with an ε₂ of 2.9 that is too damped to count as a plasmon. With such a loss a zero counts only if its width is under a fifth of its energy, and this one's width is 2.30 eV. The lowest zero that is sharp, or has little loss, is the plasmon at 12.73 eV.", "Up to 8 eV, the mean ε₂ of the transitions between bands has a local peak of 9.5 at 3.0 eV. For light polarised along a, the ε₂ of the transitions between bands is already over 1 at 0.3 eV, the lowest energy that is looked at, so no onset is given. A clear window, in which it stays under 1 just above the plasmon, is looked for only where the plasmon lies under 5 eV.", "At 633 nm, by axis, ε is −6.1 + 4.0i along a, −6.3 + 5.0i along b and 6.2 + 3.7i along c. Depending on the polarisation, it reflects 69% along a, 66% along b and 23% along c, a contrast of 46 points.", "Between 0.5 and 5 eV, a small sphere of it in water absorbs with its most prominent peak at 3.76 eV, where its cross-section for each volume is 70 μm² per μm³ and ε is −1.4 + 3.2i for the polarisation that absorbs most. The sphere's plasmon needs ε₁ near −3.5 and a small ε₂.", "From 1.58 eV to 2.05 eV the crystal is hyperbolic: ε₁ is negative for one polarisation and positive for another, and in both larger in size than ε₂. The loss matters least at 1.94 eV, where ε is −6.5 + 4.0i along a, −6.8 + 5.0i along b and 6.1 + 3.7i along c. Its lower end is set by the positive ε₁, and just beyond it ε is 5.1 + 5.1i along c. Its upper end is set by the negative ε₁, and just beyond it ε is −3.9 + 4.1i along a."]}, "run_times": {"this_property": ["r²SCAN single point with independent-particle optics (6 atoms, 512 k-points, 87 bands, k·p interpolation between the k-points): 75 s on 4 vCPUs (AMD EPYC)."]}}